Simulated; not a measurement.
{"formula": "K2MgThTe4", "space_group": "P2/m", "property": "electric field gradients and quadrupole couplings", "method": {"name": "r²SCAN+rVV10", "program": "dft", "known_error": "In our tests on 74 crystals, 83 quadrupole couplings of various elements lay typically 10% from the measured ones, and within 25% four times in five, though small ones can be far off."}, "notes": ["The gradients are for atoms at rest. Vzz is the tensor's principal value of largest size. A coupling is the size of eQVzz/h, for the isotope's tabulated quadrupole moment Q (Stone, IAEA, INDC(NDS)-0833, 2021). A site's number counts its element's sites in the structure's order.", "Spin–orbit coupling is left out, which can move the gradients at and beside Th and Te. In our tests it moved some heavy elements' by next to nothing, and Bi's in Bi₂Se₃ by over half.", "We haven't compared a gradient at Th with measurement, so the known error doesn't cover it.", "The remaining notes are on the crystal's structure and ground state.", "The gap in r²SCAN+rVV10 is typically 20 to 30% too narrow, by our tests.", "With spin–orbit coupling a gap in r²SCAN+rVV10 is usually too narrow, so it needn't be nearer the real one than the gap without."], "structure": {"cell": {"a": 7.689, "b": 4.51, "c": 8.531, "beta": 108.16}, "sites": [["K", "1a", 0, 0, 0], ["K", "1e", 0.5, 0.5, 0], ["Mg", "1f", 0, 0.5, 0.5], ["Th", "1g", 0.5, 0, 0.5], ["Te", "2m", 0.2261, 0, 0.7027], ["Te", "2n", 0.2565, 0.5, 0.2831]], "relaxed_in": "r²SCAN+rVV10", "starting_structure": "a calculated one from the Alexandria database"}, "values": {"sites": {"K1": {"Vzz_1e21_V_per_m2": -1.02, "asymmetry": 0.03, "isotope": "39K", "quadrupole_coupling_size_MHz": 1.49, "highest_NQR_line_MHz": 0.745}, "K2": {"Vzz_1e21_V_per_m2": -0.96, "asymmetry": 0.14, "isotope": "39K", "quadrupole_coupling_size_MHz": 1.39, "highest_NQR_line_MHz": 0.699}, "Mg": {"Vzz_1e21_V_per_m2": 0.59, "asymmetry": 0.38, "Vzz_axis": "towards a neighbouring Te", "isotope": "25Mg", "quadrupole_coupling_size_MHz": 2.86, "highest_NQR_line_MHz": 0.834}, "Th": {"Vzz_1e21_V_per_m2": -9.74, "asymmetry": 0.35, "isotope": "229Th", "quadrupole_coupling_size_MHz": 732, "highest_NQR_line_MHz": 215}, "Te1": {"Vzz_1e21_V_per_m2": -8.35, "asymmetry": 0.52}, "Te2": {"Vzz_1e21_V_per_m2": 2.13, "asymmetry": 0.22}}}, "ground_state": {"method": "r²SCAN+rVV10", "program": "dft", "energy_above_hull_meV_per_atom": 31, "magnetic_order": "none"}, "run_times": {"this_property": ["r²SCAN+rVV10 single point with electric field gradients (8 atoms, 140 k-points): 31 s on 4 vCPUs (Intel Xeon)."]}}